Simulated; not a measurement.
{"formula": "LaV(PO4)2", "space_group": "C2/m", "property": "relaxed structure and formation energy", "method": {"name": "r²SCAN+U (U = 1 eV on V)", "program": "dft", "known_error": "On oxides and halides with a U in our tests, it missed measured formation enthalpies by 0.03 eV per atom and volumes by 1% on average. Its competing phases and elements may have used any of our builds. Put on one zero, their energies agreed within 0.13 meV per atom in nine of ten, but about one magnetic run in fifty ended in another state."}, "notes": ["A learned potential took the relaxation's first steps, and DFT finished it. No distortion of lower symmetry was looked for, except any that an order of spins or orbitals brings, so the crystal may be unstable against one.", "The hull is built from a list of measured and predicted phases of these elements, in the same method. Most of those were relaxed by a learned potential and then loosely by DFT, which in a few left the potential's cell as it was.", "The energies of the metals with a U, and of O₂, F₂ and Cl₂, each have a shift that is fitted to measured formation enthalpies.", "A label such as O1 counts that element's sites, in the structure's order.", "Our list of phases has no other structure of this formula, so none was compared.", "Its gap is called direct or indirect in the zone of the magnetic cell, which is twice as large as the crystal's primitive cell and folds its bands.", "In our tests on oxides, the gap in r²SCAN with a U missed measured ones by 0.5 eV on average, and was about as often too wide as too narrow.", "r²SCAN+U can choose the wrong magnetic order, or give one to a crystal that really has none.", "With a U, an order of the d orbitals can distort a crystal far more than it really does."], "caution": "Some of these results are doubtful; see the notes after them.", "values": {"formation_energy_eV_per_atom": -2.942, "energy_above_hull_meV_per_atom": 44, "band_gap_eV": 1.59, "gap_is_direct": true, "least_direct_gap_eV": 1.59, "density_g_per_cm3": 4.09, "volume_Å3_per_atom": 12.83, "magnetic_order": "antiferromagnetic", "kind_of_order_is_decided_in_this_method": true, "net_moment_μB_per_formula_unit": 0.0, "dimensions_of_bonding": 3, "is_polar": false, "nearest_neighbours_Å": {"P–O": 1.53, "V–O": 1.97, "La–O": 2.56}, "neighbours": {"La": "12 O (6 at 2.56 to 2.58 and 6 at 2.95 to 2.96 Å)", "V": "6 O (4 at 1.97 and 2 at 2.02 Å) [VO₆ octahedron, angles 81 to 99°]", "P": "4 O (2 at 1.53 and 2 at 1.54 Å)", "O1": "1 P at 1.53 Å, 1 V at 2.02 Å (P–O–V 158°) and 1 La at 2.56 Å", "O2": "1 P at 1.53 Å and 3 La (1 at 2.95 and 2 at 2.96 Å)", "O3": "1 P at 1.54 Å, 1 V at 1.97 Å (P–O–V 157°) and 1 La at 2.58 Å"}, "shortest_distances_of_other_pairs_Å": {"La–V": 3.4}, "lowest_mixture_of_other_formulas": [{"formula": "LaPO4", "space_group": "P2_1/c", "share_of_atoms": 0.5, "formation_energy_eV_per_atom": -3.397, "structure_is_from": "the Materials Project"}, {"formula": "VPO4", "space_group": "Cmcm", "share_of_atoms": 0.5, "formation_energy_eV_per_atom": -2.574, "structure_is_from": "the Materials Project"}], "energy_above_that_mixture_meV_per_atom": 44}, "structure": {"cell": {"a": 8.865, "b": 5.116, "c": 6.794, "beta": 90.98}, "sites": [["La", "2a", 0, 0, 0], ["V", "2c", 0, 0, 0.5], ["P", "4i", 0.3337, 0, 0.2365], ["O", "4i", 0.1713, 0, 0.3073], ["O", "4i", 0.3324, 0, 0.0118], ["O", "8j", 0.0816, 0.2548, 0.6919]], "relaxed_in": "r²SCAN+U (U = 1 eV on V)", "before_relaxation": {"source": "a calculated one from the Alexandria database", "space_group": "P-3m1", "cell": {"a": 5.171, "c": 6.851}, "sites": [["La", "1a", 0, 0, 0], ["V", "1b", 0, 0, 0.5], ["P", "2d", "1/3", "2/3", 0.2348], ["O", "2d", "1/3", "2/3", 0.0104], ["O", "6i", 0.1696, 0.8304, 0.3062]]}}, "notes_on_the_results": {"notes": ["The crystal's relaxation began in space group P-3m1 with 12 atoms in the primitive cell, and didn't keep that symmetry.", "Through its 12 O, La shares faces with 2 V, and edges with 6 La and 6 P. Through its 6 O, V shares faces with 2 La, and corners with 6 P. Through its 4 O, P shares edges with 3 La, and corners with 3 V.", "The formation energy is relative to double hcp La, V's fitted energy, black P (measured enthalpies usually start from red P or else from white P, which lies higher) and O₂'s fitted energy.", "Occupations of the d shells' natural orbitals, out of 1 for each spin, with U = 1 eV on V: V, majority 0.99, 0.98, 0.23, 0.20, 0.13 and minority 0.20, 0.18, 0.09, 0.07 × 2.", "The electrons with a U may settle in several states, and this is the lowest that a search found in this cell. The orbitals with a U have less symmetry than the starting structure, and the atoms were free to follow."]}, "run_times": {"relaxation_and_ground_state": ["The learned potential PET-OMat, first guess at the structure, which DFT may not use (12 atoms): 7 s on 4 vCPUs (Intel Xeon).", "r²SCAN+U single point (12 atoms, 72 k-points, spin-polarised): 18 s on 4 vCPUs (Intel Xeon).", "r²SCAN+U search for the lowest filling of the orbitals, 3 runs (spin-polarised, light settings): from 19 s (24 atoms, 12 k-points) to 62 s (12 atoms, 18 k-points) on 4 vCPUs, summing to 1.7 min.", "r²SCAN+U single point, 16 runs: from 7 s (12 atoms, 64 k-points, spin-polarised) to 20 s (12 atoms, 72 k-points, spin-polarised) on 4 vCPUs, summing to 3.6 min.", "r²SCAN+U single point, 4 runs (24 atoms, spin-polarised): from 9 s (32 k-points, light settings) to 21 s (144 k-points) on 16 vCPUs (AMD EPYC), summing to 49 s.", "r²SCAN+U relaxation (12 atoms, 72 k-points, spin-polarised, 7 steps): 28 s on 4 vCPUs (AMD EPYC).", "r²SCAN+U relaxation, 4 runs (12 atoms, spin-polarised): from 14 s (240 k-points, 2 steps) to 24 s (64 k-points, 7 steps) on 16 vCPUs, summing to 76 s.", "r²SCAN+U single point with band energies, 3 runs (24 atoms, 144 k-points, spin-polarised): from 14 s (bands at 11 k-points) to 34 s (bands at 90 k-points) on 16 vCPUs (AMD EPYC), summing to 66 s.", "Together these used 76 vCPU-minutes."]}}